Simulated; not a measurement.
{"formula": "Ca2SnS3", "space_group": "Immm", "property": "spin–orbit splittings at the band edges", "method": {"name": "r²SCAN with spin–orbit coupling", "program": "dft", "known_error": "In our tests on 11 semiconductors with no atom heavier than tellurium, r²SCAN's split-off energies were typically 5% under the measured ones (in Carrier and Wei, arXiv:cond-mat/0403409), while its gaps are usually too narrow, and its spin splittings have had only one test against measurement (Sakano et al., arXiv:1205.3005)."}, "notes": ["The bands, and so the gap, were made self-consistent with spin–orbit coupling, with no atom moved.", "The crystal has an inversion, which with time reversal keeps every level twofold, so no band's spins are split.", "Coordinates of k are in the reciprocal axes of the conventional cell.", "The remaining notes are on the crystal's structure and ground state.", "The gap in r²SCAN is typically 20 to 30% too narrow, by our tests."], "structure": {"cell": {"a": 4.057, "b": 5.744, "c": 12.265}, "sites": [["Ca", "4i", 0, 0, 0.3345], ["Sn", "2a", 0, 0, 0], ["S", "2d", 0.5, 0, 0.5], ["S", "4j", 0.5, 0, 0.1721]], "relaxed_in": "r²SCAN", "starting_structure": "a calculated one from the Alexandria database"}, "values": {"r²SCAN_gap_without_the_coupling_eV": 1.65, "r²SCAN_gap_with_the_coupling_eV": 1.6, "valence_top_at": "zone-boundary point k = (0, 0.5, 0.5)", "conduction_bottom_at": "zone-boundary point k = (0.5, 0.5, 0)", "valence_spin_splitting_meV": 0, "valence_spin_splitting_coefficient_α_eV_Å": 0, "conduction_spin_splitting_meV": 0, "conduction_spin_splitting_coefficient_α_eV_Å": 0}, "ground_state": {"method": "r²SCAN", "program": "dft", "energy_above_hull_meV_per_atom": 54, "magnetic_order": "none"}, "notes_on_the_results": {"notes": ["Without the coupling, neither edge is a threefold level that lies clear of the other bands, so no split-off energy is given."]}, "run_times": {"this_property": ["r²SCAN+SOC single point with band energies (6 atoms, 64 k-points, with a search for the band edges over many further k-points): 7 s on 16 vCPUs (AMD EPYC)."]}}